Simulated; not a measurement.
{"material": "amorphous SiO₂/largely crystalline HfO₂ with an oxide layer of 50% Ge and 50% In", "family": "dipole layers between amorphous silica and largely crystalline hafnia", "design": {"dopant": "In", "codopant": "Ge", "share": 50}, "added_cations_1e14_per_cm2": {"Ge": 3.63, "In": 3.63}, "method": "Learned potentials made this structure. NEP89 quenched the two films, and PET-MAD relaxed them, and then, with every mass set to 25 u, melted the middle of the stack at 5000 K, held it at 3200 K for 4.5 ps, cooled it to 1400 K in 9 ps and then to 100 K, and relaxed it. r²SCAN at 500 eV (PAW, Γ point, dipole correction) then relaxed it for up to 12 steps, towards 0.12 eV/Å. Atoms tagged 0 stayed where the potentials put them, and those tagged 2 moved as one body. The undoped stacks' and crystalline oxides' values were calculated beforehand in the DFT code, with the same PAW files. A threshold shift is the vacuum step of a blank, which is the same stack with a layer of HfO₂, less this stack's.", "check_against_measurements": "This method missed its check: for six elements, differences between mean shifts were 0.32 V off, where 0.25 was allowed and predicting no change gives 0.44. That supports a large change's direction, and not its size. The other quantities are unchecked. No measured shift was compared for Ge. No measured shift was compared for In.", "limits": "There is no silicon channel, gate metal or fixed charge, and the layer was put at the interface by hand. The potentials have no explicit long-range electrostatics. PET-MAD's energies favour large dipoles more than r²SCAN's do, so it probably exaggerates differences between layers. The slab's free faces can set its gap. The melt's height is fixed by an assumed volume for each oxide, which the added thickness mostly repeats.", "note": "This is one small glass. Its step scatters from glass to glass by 0.6 to 1.2 V, depending on the layer, so only the mean of many is a prediction. A state's shares are as the DFT code divides it among the atoms, and another division would give other shares.", "zero_of_the_shifts": "The blank only adds HfO₂ to HfO₂, which should shift nothing, yet its vacuum step lies 0.26 ± 0.05 V from that of the stack with no layer, for an unknown cause. So the zero of these shifts is unsure by about that much, and those from the blank were mostly more negative than the measured ones. This layer's mean shift is negative from the blank and positive from the stack with no layer, so the calculation doesn't show which way it moves a threshold.", "threshold_shift_of_all_cells_V": {"mean": -0.031, "standard_error": 0.067, "cells": 126, "mean_from_the_stack_with_no_layer": 0.234}, "r2SCAN": {"vacuum_step_hafnia_less_silica_eV": -2.123, "slab_gap_eV": 3.109, "highest_filled_state_shares": {"O": 0.96, "Si": 0.02, "Hf": 0.01, "In": 0.01, "Ge": 0.0}, "lowest_empty_state_shares": {"O": 0.54, "Si": 0.01, "Hf": 0.06, "In": 0.34, "Ge": 0.05}, "threshold_shift_V": 0.266, "largest_force_left_eV_per_angstrom": 0.109, "dopants": {"Ge": {"effective_coordination_number": 3.98, "oxygen_bond_angstrom": 1.754, "share_of_its_oxygens_on_Si": 0.47, "share_of_its_oxygens_on_Hf": 0.33}, "In": {"effective_coordination_number": 4.53, "oxygen_bond_angstrom": 2.124, "share_of_its_oxygens_on_Si": 0.12, "share_of_its_oxygens_on_Hf": 0.76}}, "Si_O_Si_bridges": 42, "oxygens_on_one_Si": 12, "O_O_bonds": 0}, "structure_from_the_learned_potentials": {"cell_angstrom": [10.5, 10.5, 29.0], "elements": "O O Si O Si O O O O O Si Si O O O O O O O Si O O Si O O O O O Si O O O O Si O Si O Si O O Si O O O Si O O O Si O Si Si Si Si Si O O O O O O O O O Si Si Si Si O Si O Si Hf O O O Hf Hf O O O O O O Hf Hf O O O O O O O O O O O O O O O Hf Hf O O Hf Hf O O Hf Hf O O O Hf O O Hf Hf Hf O Hf O O O O O Hf O O Hf Hf O Hf O O O O Hf Hf O O Hf Hf O O O O O O In Ge O O O In In Ge O Ge O O In O Ge O", "tags": "0001001101111000001110110011010100000101011001001011111111001111100000001122122121212221211112212222221121111222212211221121211222112111121211121111111111111111111111", "positions_angstrom": [[3.497, 2.172, 6.236], [4.709, 10.22, 8.563], [0.591, 2.062, 8.598], [7.462, 2.585, 9.246], [2.102, 1.363, 6.246], [1.678, 7.81, 5.138], [0.783, 2.276, 10.182], [5.978, 3.396, 15.741], [9.574, 1.588, 8.254], [8.537, 0.535, 10.526], [6.838, 3.98, 9.68], [0.224, 5.721, 11.776], [5.535, 3.923, 10.622], [1.025, 2.388, 5.58], [9.637, 4.157, 6.329], [4.038, 8.484, 5.79], [7.383, 0.137, 8.205], [5.687, 0.768, 6.396], [4.603, 7.736, 10.987], [4.136, 4.58, 11.042], [0.077, 5.981, 10.164], [10.448, 8.305, 8.871], [4.485, 0.993, 9.568], [7.927, 4.752, 10.58], [1.365, 6.654, 7.518], [8.922, 6.267, 7.949], [8.395, 7.316, 10.276], [2.328, 7.879, 9.786], [2.509, 8.99, 5.896], [9.19, 1.358, 12.953], [2.26, 10.498, 5.371], [3.084, 0.661, 10.368], [4.19, 7.248, 8.167], [8.236, 1.189, 9.073], [9.948, 6.637, 5.603], [6.011, 10.142, 7.537], [7.526, 5.428, 5.909], [3.761, 7.146, 9.724], [5.747, 3.474, 6.311], [1.654, 9.623, 12.281], [4.978, 2.168, 6.85], [9.2, 5.88, 12.445], [0.74, 4.194, 12.058], [4.911, 2.234, 8.493], [9.001, 5.64, 6.458], [6.678, 6.676, 12.021], [5.216, 6.1, 6.271], [1.629, 1.094, 7.794], [1.554, 2.916, 11.457], [0.963, 3.523, 7.958], [5.131, 6.939, 12.33], [9.591, 6.964, 9.255], [2.628, 0.344, 11.946], [4.79, 2.522, 15.007], [8.002, 6.163, 11.355], [3.592, 5.555, 9.884], [4.33, 5.512, 12.366], [3.062, 3.408, 11.145], [6.573, 4.87, 8.364], [2.074, 9.091, 7.449], [9.235, 9.223, 12.353], [5.581, 1.174, 10.745], [1.818, 1.684, 12.478], [5.363, 2.27, 13.493], [8.503, 0.169, 12.119], [6.244, 4.941, 6.756], [4.938, 7.596, 6.798], [1.471, 7.997, 8.444], [6.199, 8.6, 7.071], [1.042, 6.544, 5.92], [1.518, 5.007, 5.636], [0.704, 3.779, 6.355], [10.048, 9.023, 19.585], [1.299, 7.913, 19.24], [6.372, 6.416, 22.047], [9.872, 3.893, 21.857], [6.346, 3.516, 19.733], [8.122, 5.3, 22.339], [8.117, 9.18, 23.793], [9.762, 2.201, 18.202], [6.372, 3.891, 21.855], [8.161, 5.021, 20.196], [2.871, 6.415, 22.048], [1.22, 2.498, 19.822], [4.621, 5.301, 22.339], [1.12, 0.053, 22.325], [8.125, 6.741, 23.859], [4.677, 5.048, 20.218], [9.871, 1.172, 22.039], [10.365, 9.923, 14.894], [8.11, 2.434, 20.051], [4.003, 0.032, 12.763], [8.4, 0.508, 16.358], [4.619, 9.181, 23.797], [4.621, 6.74, 23.862], [0.902, 1.996, 16.019], [6.368, 9.144, 21.843], [4.62, 3.927, 23.808], [9.872, 6.418, 22.037], [4.619, 1.485, 23.854], [9.872, 9.147, 21.841], [6.372, 7.89, 23.429], [9.145, 9.012, 16.231], [2.552, 2.839, 17.724], [2.871, 9.141, 21.843], [8.137, 6.014, 18.4], [9.873, 3.55, 19.786], [4.502, 2.541, 19.598], [3.081, 5.367, 18.25], [1.12, 5.301, 22.338], [9.872, 7.888, 23.424], [1.122, 3.927, 23.81], [1.121, 1.484, 23.856], [10.226, 10.122, 17.933], [2.871, 7.89, 23.43], [2.87, 1.168, 22.037], [8.179, 10.021, 19.976], [2.918, 3.818, 19.692], [9.871, 2.634, 23.437], [6.371, 2.634, 23.435], [6.551, 2.265, 18.098], [1.099, 1.288, 18.19], [8.12, 3.927, 23.811], [6.724, 7.297, 19.096], [2.869, 3.891, 21.854], [4.584, 10.309, 20.262], [1.005, 6.826, 12.628], [4.619, 0.052, 22.323], [1.116, 6.74, 23.859], [6.371, 1.168, 22.041], [8.044, 1.036, 18.337], [4.898, 6.271, 18.378], [8.121, 1.485, 23.857], [2.847, 9.287, 19.71], [1.042, 10.343, 20.16], [4.302, 7.987, 19.258], [6.392, 4.884, 18.228], [1.12, 9.18, 23.796], [0.304, 8.642, 13.318], [8.121, 0.054, 22.324], [7.43, 8.293, 15.545], [6.322, 10.213, 18.14], [6.162, 9.09, 19.711], [2.871, 2.634, 23.433], [5.157, 6.897, 16.519], [5.067, 7.742, 13.741], [8.836, 3.669, 14.819], [6.656, 5.702, 14.366], [6.965, 10.448, 12.7], [4.51, 1.235, 15.899], [4.704, 1.161, 17.92], [5.508, 0.849, 12.468], [9.251, 7.764, 18.095], [2.825, 0.096, 18.194], [3.387, 3.423, 14.969], [1.152, 6.07, 18.315], [9.62, 1.499, 14.918], [2.055, 3.36, 16.094], [1.173, 5.019, 20.227], [6.106, 7.239, 15.095], [10.205, 7.487, 15.13], [9.922, 4.977, 18.316], [9.964, 5.471, 15.15], [8.179, 5.53, 16.431], [7.291, 4.415, 15.349], [1.216, 4.924, 16.144]]}, "structure_after_r2SCAN": {"cell_angstrom": [10.5, 10.5, 29.0], "elements": "O O Si O Si O O O O O Si Si O O O O O O O Si O O Si O O O O O Si O O O O Si O Si O Si O O Si O O O Si O O O Si O Si Si Si Si Si O O O O O O O O O Si Si Si Si O Si O Si Hf O O O Hf Hf O O O O O O Hf Hf O O O O O O O O O O O O O O O Hf Hf O O Hf Hf O O Hf Hf O O O Hf O O Hf Hf Hf O Hf O O O O O Hf O O Hf Hf O Hf O O O O Hf Hf O O Hf Hf O O O O O O In Ge O O O In In Ge O Ge O O In O Ge O", "tags": "0001001101111000001110110011010100000101011001001011111111001111100000001122122121212221211112212222221121111222212211221121211222112111121211121111111111111111111111", "positions_angstrom": [[3.497, 2.172, 6.236], [4.709, 10.22, 8.563], [0.591, 2.062, 8.598], [7.48, 2.586, 9.28], [2.102, 1.363, 6.246], [1.678, 7.81, 5.138], [0.819, 2.237, 10.179], [6.242, 3.361, 15.571], [9.574, 1.588, 8.254], [8.597, 0.452, 10.456], [6.844, 3.983, 9.684], [0.267, 5.66, 11.698], [5.529, 3.896, 10.606], [1.025, 2.388, 5.58], [9.637, 4.157, 6.329], [4.038, 8.484, 5.79], [7.383, 0.137, 8.205], [5.687, 0.768, 6.396], [4.59, 7.76, 10.96], [4.151, 4.585, 11.043], [0.102, 5.933, 10.103], [10.448, 8.305, 8.871], [4.543, 0.996, 9.553], [7.929, 4.751, 10.595], [1.365, 6.654, 7.518], [8.922, 6.267, 7.949], [8.443, 7.315, 10.259], [2.315, 7.863, 9.788], [2.509, 8.99, 5.896], [9.325, 1.288, 12.796], [2.26, 10.498, 5.371], [3.161, 0.73, 10.384], [4.19, 7.248, 8.167], [8.236, 1.189, 9.073], [9.948, 6.637, 5.603], [6.011, 10.142, 7.537], [7.526, 5.428, 5.909], [3.75, 7.143, 9.711], [5.747, 3.474, 6.311], [1.852, 9.57, 12.212], [4.978, 2.168, 6.85], [9.264, 5.904, 12.405], [0.691, 4.117, 12.049], [4.911, 2.234, 8.493], [9.001, 5.64, 6.458], [6.703, 6.74, 11.928], [5.216, 6.1, 6.271], [1.629, 1.094, 7.794], [1.572, 2.872, 11.457], [0.963, 3.523, 7.958], [5.161, 6.964, 12.274], [9.615, 6.952, 9.23], [2.752, 0.356, 11.948], [5.078, 2.49, 14.812], [8.034, 6.176, 11.333], [3.597, 5.552, 9.884], [4.382, 5.53, 12.348], [3.058, 3.438, 11.194], [6.573, 4.87, 8.364], [2.074, 9.091, 7.449], [9.39, 9.145, 12.256], [5.705, 1.095, 10.668], [1.864, 1.648, 12.488], [5.668, 2.278, 13.306], [8.62, 0.07, 12.03], [6.244, 4.941, 6.756], [4.938, 7.596, 6.798], [1.471, 7.997, 8.444], [6.199, 8.6, 7.071], [1.042, 6.544, 5.92], [1.518, 5.007, 5.636], [0.704, 3.779, 6.355], [10.352, 8.867, 19.324], [1.596, 7.765, 18.918], [6.683, 6.201, 21.761], [10.183, 3.678, 21.571], [6.647, 3.347, 19.446], [8.433, 5.086, 22.053], [8.429, 8.965, 23.506], [10.062, 2.077, 17.91], [6.683, 3.676, 21.569], [8.471, 4.838, 19.92], [3.183, 6.2, 21.762], [1.521, 2.32, 19.531], [4.932, 5.086, 22.053], [1.431, -0.162, 22.038], [8.436, 6.526, 23.573], [4.982, 4.854, 19.944], [10.182, 0.957, 21.753], [10.627, 9.857, 14.716], [8.421, 2.264, 19.776], [4.134, 0.096, 12.763], [8.66, 0.41, 16.123], [4.93, 8.966, 23.51], [4.933, 6.525, 23.576], [1.185, 1.902, 15.739], [6.68, 8.929, 21.557], [4.931, 3.712, 23.522], [10.183, 6.203, 21.751], [4.93, 1.27, 23.567], [10.183, 8.932, 21.555], [6.683, 7.675, 23.143], [9.398, 8.91, 16.027], [2.818, 2.726, 17.441], [3.183, 8.926, 21.556], [8.432, 5.869, 18.136], [10.179, 3.397, 19.494], [4.792, 2.373, 19.296], [3.385, 5.207, 17.976], [1.432, 5.086, 22.052], [10.183, 7.674, 23.138], [1.433, 3.712, 23.524], [1.432, 1.269, 23.569], [10.486, 10.001, 17.697], [3.183, 7.675, 23.144], [3.182, 0.953, 21.751], [8.475, 9.863, 19.736], [3.213, 3.639, 19.4], [10.183, 2.419, 23.151], [6.682, 2.418, 23.149], [6.849, 2.095, 17.839], [1.39, 1.154, 17.874], [8.431, 3.712, 23.525], [7.016, 7.104, 18.896], [3.181, 3.676, 21.568], [4.886, 10.142, 19.972], [1.137, 6.69, 12.556], [4.931, -0.163, 22.037], [1.428, 6.525, 23.573], [6.682, 0.953, 21.755], [8.348, 0.887, 18.106], [5.198, 6.102, 18.151], [8.432, 1.27, 23.571], [3.147, 9.128, 19.414], [1.356, 10.157, 19.898], [4.607, 7.837, 18.979], [6.711, 4.722, 17.958], [1.431, 8.964, 23.509], [0.484, 8.571, 13.177], [8.432, -0.16, 22.038], [7.677, 8.225, 15.314], [6.647, 10.029, 17.86], [6.464, 8.915, 19.433], [3.182, 2.419, 23.147], [5.448, 6.802, 16.344], [5.169, 7.745, 13.694], [9.069, 3.606, 14.548], [6.844, 5.644, 14.158], [7.094, 10.329, 12.629], [4.795, 1.165, 15.643], [5.016, 0.968, 17.644], [5.683, 0.792, 12.383], [9.506, 7.643, 17.87], [3.113, -0.052, 17.903], [3.675, 3.379, 14.742], [1.459, 5.918, 17.996], [9.868, 1.435, 14.715], [2.322, 3.277, 15.824], [1.472, 4.848, 19.932], [6.34, 7.186, 14.906], [10.454, 7.418, 14.977], [10.214, 4.843, 18.045], [10.219, 5.403, 14.818], [8.467, 5.481, 16.157], [7.546, 4.367, 15.103], [1.463, 4.824, 15.852]]}, "run_times": ["melt and quench of 2 cells with the learned potential PET-MAD, 64 runs (166 atoms): 2,093 to 8,731 s each on 4 vCPUs (AMD EPYC, Intel Xeon).", "r²SCAN relaxation, 128 runs (166 atoms): 123 to 1,197 s each on 16 vCPUs (AMD EPYC, Intel Xeon).", "HSE06 single point, 4 runs (166 atoms): 577 to 977 s each on 16 vCPUs (AMD EPYC, Intel Xeon)."]}